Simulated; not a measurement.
{"formula": "Lu3InN", "space_group": "Pm-3m", "property": "relaxed structure and formation energy", "method": {"name": "r²SCAN", "program": "dft", "known_error": "On compounds other than oxides and halides in our tests, it missed measured formation enthalpies by 0.06 eV per atom and volumes by 1.6% on average. Its competing phases and elements may have used one too. Put on one zero, their energies agreed within 0.13 meV per atom in nine of ten, but about one magnetic run in fifty ended in another state."}, "notes": ["A learned potential took the relaxation's first steps, and DFT finished it. No distortion of lower symmetry was looked for, except any that an order of spins or orbitals brings, so the crystal may be unstable against one.", "The hull is built from a list of measured and predicted phases of these elements, in the same method. Most of those were relaxed by a learned potential and then loosely by DFT, which in a few left the potential's cell as it was.", "The states at the Fermi level are averaged over about 0.1 eV.", "The formation energy is relative to hcp Lu (ferromagnetic in r²SCAN, unlike the real metal; the moments lower it by about 25 meV per atom), tetragonal In and N₂ molecules.", "Our list of phases has no other structure of this formula, so none was compared."], "values": {"formation_energy_eV_per_atom": -1.141, "energy_above_hull_meV_per_atom": 0, "cohesive_energy_eV_per_atom": 5.18, "band_gap_eV": 0.0, "states_at_fermi_level_per_eV_per_atom": 0.37, "unenhanced_sommerfeld_coefficient_mJ_per_K2_per_mol_of_atoms": 0.88, "density_g_per_cm3": 10.75, "volume_Å3_per_atom": 20.19, "magnetic_order": "none", "dimensions_of_bonding": 3, "is_polar": false, "nearest_neighbours_Å": {"Lu–N": 2.33, "Lu–In": 3.29}, "neighbours": {"Lu": "2 N at 2.33 Å (180° apart), 8 Lu at 3.29 Å and 4 In at 3.29 Å", "In": "12 Lu at 3.29 Å [cuboctahedron]", "N": "6 Lu at 2.33 Å [NLu₆ octahedron]"}, "lowest_mixture_of_other_formulas": [{"formula": "Lu2In", "space_group": "P6_3/mmc", "share_of_atoms": 0.6, "formation_energy_eV_per_atom": -0.412, "structure_is_from": "the Materials Project"}, {"formula": "LuN", "space_group": "Fm-3m", "share_of_atoms": 0.4, "formation_energy_eV_per_atom": -2.068, "structure_is_from": "the Materials Project"}], "energy_above_that_mixture_meV_per_atom": -67}, "measured": ["Measured at an unlisted temperature: a = 4.672 Å (Kirchner et al., Solid State Sciences 5, 1247, 2003; COD 1533904). The relaxed volume is 1.0% smaller.", "Measured: volume 20.39 Å³/atom (diffraction)."], "structure": {"cell": {"a": 4.656}, "sites": [["Lu", "3c", 0, 0.5, 0.5], ["In", "1a", 0, 0, 0], ["N", "1b", 0.5, 0.5, 0.5]], "relaxed_in": "r²SCAN", "before_relaxation": {"source": "a measured one from the Crystallography Open Database", "space_group": "Pm-3m", "cell": {"a": 4.672}, "sites": [["Lu", "3c", 0, 0.5, 0.5], ["In", "1a", 0, 0, 0], ["N", "1b", 0.5, 0.5, 0.5]]}}, "notes_on_the_results": {"notes": ["The relaxed crystal is itself among the listed phases, one from the Materials Project, and the Materials Project or the COD lists a sample in its space group.", "No lower state came from starting with parallel spins."]}, "run_times": {"relaxation_and_ground_state": ["r²SCAN single point, 5 runs (5 atoms): from 7 s (5×5×5 k-mesh, spin-polarised) to 9 s (500 k-points, spin-polarised, light settings) on 4 vCPUs (AMD EPYC), summing to 39 s.", "r²SCAN relaxation (5 atoms, 500 k-points, 4 steps): 9 s on 4 vCPUs (AMD EPYC).", "r²SCAN single point with band energies (5 atoms, 500 k-points, bands at 85 k-points): 10 s on 4 vCPUs (AMD EPYC).", "Together these used 3.9 vCPU-minutes."]}}